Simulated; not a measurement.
{"formula": "C12H18N2O3S", "space_group": "P-1", "property": "refractive index and optical absorption", "method": {"name": "r²SCAN+rVV10 by independent particles, moved to HSE06's gap, without excitons, local fields, phonons or spin–orbit coupling", "program": "dft", "known_error": "In our tests on three crystals of molecules or rare-gas atoms the refractive index was 6 to 9% too high, partly because their relaxed cells are denser than the measured ones."}, "notes": ["Local fields, which are strong in a molecule or a molecular ion, would lower the index most along its bonds, and can halve the birefringence, though they hardly changed a carbonate's.", "The onsets rest on HSE06's gap, which is too narrow in such crystals, and leave out excitons, which lower a real edge and so take back much of that error, or reverse it. In our two tests, that gap lay 0.3 and 0.4 eV above the measured edge of absorption.", "Coordinates of k are in the reciprocal axes of the conventional cell.", "The remaining notes are on the crystal's structure and ground state.", "In a crystal of molecules, the gap in r²SCAN+rVV10 was typically 35 to 45% narrower than by G₀W₀ in our tests."], "structure": {"cell": {"a": 5.099, "b": 8.698, "c": 15.019, "alpha": 82.38, "beta": 78.92, "gamma": 76.71}, "sites": [["C", "2i", -0.0105, 0.3716, 0.1708], ["C", "2i", 0.0085, 0.6475, 0.1554], ["C", "2i", 0.0988, 0.4928, 0.1911], ["C", "2i", 0.1927, 0.3165, 0.8998], ["C", "2i", 0.2076, 0.5961, 0.8857], ["C", "2i", 0.2808, 0.4443, 0.59], ["C", "2i", 0.296, 0.4409, 0.9203], ["C", "2i", 0.2954, 0.1497, 0.9369], ["C", "2i", 0.3991, 0.1693, 0.5425], ["C", "2i", 0.3362, 0.8532, 0.4209], ["C", "2i", 0.3888, 0.7738, 0.3329], ["C", "2i", 0.4995, 0.4037, 0.6489], ["H", "2i", 0.0925, 0.7428, 0.1711], ["H", "2i", 0.1665, 0.7425, 0.6427], ["H", "2i", 0.1009, 0.3673, 0.5015], ["H", "2i", 0.2383, 0.0643, 0.9011], ["H", "2i", 0.2507, 0.4653, 0.2354], ["H", "2i", 0.3375, 0.8332, 0.7008], ["H", "2i", 0.1896, 0.8009, 0.4717], ["H", "2i", 0.292, 0.6916, 0.9008], ["H", "2i", 0.2697, 0.0915, 0.5828], ["H", "2i", 0.2012, 0.7942, 0.3042], ["H", "2i", 0.2114, 0.1315, 1.0093], ["H", "2i", 0.2499, 0.9795, 0.4091], ["H", "2i", 0.4137, 0.4601, 0.7119], ["H", "2i", 0.3372, 0.5361, 0.3863], ["H", "2i", 0.4515, 0.414, 0.9635], ["H", "2i", 0.4648, 0.1729, 0.7179], ["H", "2i", 0.5178, 0.1234, 0.9308], ["H", "2i", 0.4385, 0.1398, 0.472], ["O", "2i", 0.057, 0.0647, 0.1685], ["O", "2i", 0.136, 0.5818, 0.5835], ["O", "2i", 0.3314, 0.1693, 0.2578], ["N", "2i", 0.1542, 0.8321, 0.6832], ["N", "2i", 0.2462, 0.3332, 0.5431], ["S", "2i", 0.0769, 0.1794, 0.2264]], "relaxed_in": "r²SCAN+rVV10", "starting_structure": "a measured one from the Crystallography Open Database"}, "values": {"refractive_index_at_long_wavelengths": 1.69, "electronic_permittivity": 2.84, "refractive_index_at_589_nm": 1.72, "refractive_index_at_589_nm_by_polarisation": {"at 49° from c": 1.57, "at 37° from a": 1.76, "nearly perpendicular to the ac plane": 1.81}, "birefringence_at_long_wavelengths": 0.221, "birefringence_at_589_nm": 0.249, "abbe_number": 31, "onset_of_direct_absorption_at_1_per_μm_eV": 5.01, "onset_above_band_gap_eV": 0.04, "onset_of_direct_absorption_at_10_per_μm_eV": 5.06, "direct_absorption_at_589_nm_per_μm": 0, "efficiency_of_an_ideal_solar_cell_0.5_μm_thick_by_direct_absorption_percent": 0.0}, "ground_state": {"method": "r²SCAN+rVV10", "program": "dft", "energy_above_hull_meV_per_atom": 148, "magnetic_order": "none"}, "notes_on_the_results": {"notes": ["Every transition is moved up by 0.76 eV, which makes the least direct gap 5.00 eV, as in HSE06. The band gap in HSE06 is 4.97 eV, and without phonons nothing is absorbed between the two.", "The transition across r²SCAN+rVV10's least direct gap, at the zone-boundary point k = (0.5, 0, 0), is forbidden or nearly so: its Kane energy 2|p|²/m is under 0.01 eV. The first transition at that point whose mean Kane energy is 1 eV or more lies 0.12 eV higher. But absorption is strong just above that gap, so the transition across the least direct gap doesn't describe the edge.", "Some polarisation reaches 1 per μm at 5.00 eV, and at 5.43 eV all of them do, a spread of 0.43 eV. The first polarisation lies at 36° from b and the last at 40° from c, 81° apart.", "Up to 12 eV, the mean ε₂, smoothed by 0.1 eV, has peaks of 2.8 at 5.6 eV, 2.6 at 6.1 eV, 1.8 at 6.6 eV and 1.0 at 8.5 eV.", "The remaining notes are on the crystal's structure and ground state.", "Its volume ends 8% smaller and its cell's c ends 7% shorter than in the measured structure from which it began. The calculation leaves out thermal and zero-point expansion."]}, "run_times": {"this_property": ["HSE06 single point with band energies (72 atoms, 8 k-points, bands at 4 k-points): 18 s on 16 vCPUs (AMD EPYC).", "r²SCAN+rVV10 single point with independent-particle optics (72 atoms, 30 k-points, 262 bands, k·p interpolation between the k-points): 26 s on 16 vCPUs (AMD EPYC).", "r²SCAN+rVV10 single point with independent-particle optics (72 atoms, 30 k-points, 1 k-point for the optics, 105 empty bands): 44 s on 16 vCPUs (Intel Xeon).", "Together these used 23 vCPU-minutes."]}}